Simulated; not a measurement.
{"formula": "InTi2(PO4)3", "space_group": "R-3c", "property": "relaxed structure and formation energy", "method": {"name": "r²SCAN+U (U = 1.4 eV on Ti)", "program": "dft", "known_error": "On oxides and halides with a U in our tests, it missed measured formation enthalpies by 0.03 eV per atom and volumes by 1% on average. Its competing phases and elements may have used any of our builds. Put on one zero, their energies agreed within 0.13 meV per atom in nine of ten, but about one magnetic run in fifty ended in another state."}, "notes": ["A learned potential took the relaxation's first steps, and DFT finished it. No distortion of lower symmetry was looked for, except any that an order of spins or orbitals brings, so the crystal may be unstable against one.", "The hull is built from a list of measured and predicted phases of these elements, in the same method. Most of those were relaxed by a learned potential and then loosely by DFT, which in a few left the potential's cell as it was.", "The energies of the metals with a U, and of O₂, F₂ and Cl₂, each have a shift that is fitted to measured formation enthalpies.", "A label such as O1 counts that element's sites, in the structure's order.", "Through its 6 O, In shares faces with 2 Ti, and corners with 6 P. Through its 6 O, Ti shares a face with 1 In, and corners with 6 P. Through its 4 O, P shares corners with 2 In and 4 Ti.", "Our list of phases has no other structure of this formula, so none was compared.", "In our tests on oxides, the gap in r²SCAN with a U missed measured ones by 0.5 eV on average, and was about as often too wide as too narrow."], "values": {"formation_energy_eV_per_atom": -2.691, "energy_above_hull_meV_per_atom": 14, "band_gap_eV": 2.2, "gap_is_direct": false, "least_direct_gap_eV": 2.22, "density_g_per_cm3": 3.46, "volume_Å3_per_atom": 13.22, "magnetic_order": "none", "dimensions_of_bonding": 3, "is_polar": false, "nearest_neighbours_Å": {"P–O": 1.53, "Ti–O": 1.93, "In–O": 2.82}, "neighbours": {"In": "6 O at 2.82 Å", "Ti": "6 O (3 at 1.93 and 3 at 1.96 Å) [TiO₆ octahedron, angles 87 to 96°]", "P": "4 O at 1.53 Å", "O1": "1 P at 1.53 Å, 1 Ti at 1.96 Å (P–O–Ti 157°) and 1 In at 2.82 Å", "O2": "1 P at 1.53 Å and 1 Ti at 1.93 Å (P–O–Ti 146°)"}, "shortest_distances_of_other_pairs_Å": {"In–Ti": 3.54}, "lowest_mixture_of_other_formulas": [{"formula": "TiPO4", "space_group": "Cmcm", "share_of_atoms": 0.667, "formation_energy_eV_per_atom": -2.883, "structure_is_from": "the Materials Project"}, {"formula": "InPO4", "space_group": "Cmcm", "share_of_atoms": 0.333, "formation_energy_eV_per_atom": -2.352, "structure_is_from": "the Materials Project"}], "energy_above_that_mixture_meV_per_atom": 14}, "structure": {"cell": {"a": 8.379, "c": 23.479}, "sites": [["In", "6b", 0, 0, 0], ["Ti", "12c", 0, 0, 0.151], ["P", "18e", 0.2818, 0, 0.25], ["O", "36f", 0.0304, 0.1985, 0.8999], ["O", "36f", 0.0585, 0.2103, 0.1986]], "relaxed_in": "r²SCAN+U (U = 1.4 eV on Ti)", "before_relaxation": {"source": "a guess, made by putting other elements into another crystal's structure, and relaxing or resizing it with learned potentials", "space_group": "R-3c", "cell": {"a": 8.368, "c": 23.517}, "sites": [["In", "6b", 0, 0, 0], ["Ti", "12c", 0, 0, 0.1507], ["P", "18e", 0.2801, 0, 0.25], ["O", "36f", 0.0311, 0.2001, 0.899], ["O", "36f", 0.0618, 0.2107, 0.199]]}}, "notes_on_the_results": {"notes": ["The formation energy is relative to tetragonal In, Ti's fitted energy, black P (measured enthalpies usually start from red P or else from white P, which lies higher) and O₂'s fitted energy.", "The relaxed crystal is itself among the listed phases, one built by analogy with a form of NaTi₂P₃O₁₂.", "No moments survive from a start with parallel spins.", "Occupations of the d shells' natural orbitals, out of 1 for each spin, with U = 1.4 eV on Ti: Ti, 0.27 × 2, 0.17, 0.16 × 2 in both spins.", "The band gap is indirect, from the zone-boundary point k = (0, 0.5, 1) to a point near k = (0.25, 0.01, 0.43). The least direct gap lies at the zone-boundary point k = (0, 0.5, 1). Here k is in the reciprocal axes of the conventional cell."]}, "run_times": {"relaxation_and_ground_state": ["The learned potential PET-MAD, first guess at the structure, which DFT may not use (36 atoms): 11 s on 4 vCPUs (AMD EPYC).", "r²SCAN+U single point (36 atoms, 25 k-points, spin-polarised): 18 s on 4 vCPUs (AMD EPYC).", "r²SCAN+U relaxation, 2 runs (36 atoms): 12 s (25 k-points, 8 steps) and 15 s (108 k-points, 2 steps) on 16 vCPUs.", "r²SCAN+U single point with band energies, 3 runs (36 atoms, 108 k-points): from 12 s (bands at 15 k-points) to 20 s (bands at 36 k-points) on 16 vCPUs (AMD EPYC), summing to 45 s.", "Together these used 21 vCPU-minutes."]}}